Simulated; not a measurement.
{"film": "amorphous InGaZnO₄ (cooled at 3 K/ps)", "defect": "one added H", "series": "Added H atoms in amorphous InGaZnO₄ (cooled at 3 K/ps), from site to site", "method": "Plane-wave PAW DFT in our DFT code, at the one k-point (¼, ¼, ¼) and at the film's own fixed lattice. r²SCAN found the structures, with the middle of a smooth cutoff at 330 eV in the searches and then at 540 eV. HSE06, DD-PBE0 and HISS are single points at those structures, at 510 eV. DD-PBE0 has 1/ε∞ = 0.275 of exact exchange, by the film's calculated ε∞, and HISS is a double range-separated hybrid. An even number of electrons was relaxed without spin, and then tested for a lower magnetic state in r²SCAN, but in the hybrids only at saddles with a narrow gap. \"HSE06, relaxed\" is no single point, but has each structure converged again in HSE06. At each charge DFT relaxed starting structures about the site, and for a full shell that stayed there a learned potential proposed more. The lowest form at the site was taken, which needn't be the lowest in the cell. Where hops were searched, it then settled, step by step, into any lower minimum that it reaches with its electrons kept, either over less than 0.2 eV or, if that minimum is no hop away, by a way no higher than its lowest hop. Values are for the settled form unless they say otherwise. H was searched throughout one sphere, of radius 3.5 Å about an O, so its forms lie at different places. At +1 it's a hydroxyl. At −1 it was searched as H⁻ on metal, and separately as a hydroxyl beside two electrons that metals trap within 4.2 Å of the H, and a level takes the lower of those in each method unless it says otherwise. That second search mostly began by drawing two metals together as the O between them made way. It had no learned potential, hops or settling, so how fast its form arises is unknown, and charge 0 wasn't started from it. A formation energy has the Fermi level at the conduction edge, counts O from ½O₂ and H from ½H₂ at rest, and has Kumagai and Oba's correction for a charge's images. A level (q/q′) is the Fermi level at which those charges tie. Levels are counted from the same method's conduction edge in the perfect cell, with its atoms at rest, so a negative one is in the gap and a positive one in the band. That edge is at Γ, from a 2×2×2 mesh. Electrons that spread over more than a quarter of the atoms are the band's, and give no value. Atoms' shares and charges, lengths and harmonic wavenumbers are r²SCAN's. A free energy adds the ideal gas and three modes for each atom that comes or goes, and no other change in the film's vibrations or edges. To see whether the glass itself had relaxed, each full shell's form was undone, with any missing O put back in the best of up to 25 holes. A form one hop away wasn't, and may include such a gain. It's the end of one of the lowest few hops, and others may end lower. In, Ga and Zn count as bonded to O within 2.65, 2.35 and 2.5 Å, and to H within 2.45, 2.2 and 2.25. A bond to O is broken or made if it passes that by 0.15 Å on both sides. Coordinates are in Å from the O, the vacant site, the H or the middle of two H.", "film's_making": "The film is modelled by 8 cubic, periodic and stoichiometric cells of 168 atoms, with no surface and no hydrogen of their own. A learned potential cooled each from a melt, at 3 K/ps from 1,900 to 700 K, at no pressure. r²SCAN relaxed the cells to zero pressure, though a cube keeps a shear stress of about 1 GPa, and aged them: it put a vacancy (neutral, and +2) or a proton at each O, or a hydride beside each metal atom, relaxed, undid that and relaxed again, and kept any form that was over 0.04 eV lower with no O–O or metal–metal bond. A wider search can still find lower ones. A sputtered or ALD film isn't made so, and its structure may differ.", "known_errors": "At 34 sites r²SCAN's search was repeated with twice the effort and another seed. Of their 60 forms, 49 kept their energy within 0.05 eV. Seven came out lower, by up to 0.4 eV (about 30% of r²SCAN's gap), and four higher, by up to 0.75. Forms in five compositions were relaxed again in cells eight times as large, in r²SCAN at the lower cutoff and with no new search. Some bare vacancies then gave their electrons to the band, and fell by 0.4 to 1.5 eV (30% of r²SCAN's gap or more), so the small cell can hold forms that a film wouldn't. They were all three neutral ones whose filled level lay within 0.3 eV of the conduction edge, three of 13 from there to 0.7, and seven of nine at +1 within 0.6, but none of 13 deeper forms. With electrons kept at the defect, 39 levels moved by 0.05 eV (root mean square; 4% of that gap), and 81 formation energies by 0.06, but 20 others, in which more than five atoms move over 0.5 Å, by 0.18 (15%). At the same structures, 16 r²SCAN levels differed in VASP by 0.04 eV, and 40 formation energies by 0.07 (root mean squares; 3 and 5% of the gap). From each method's conduction edge, 29 levels lay on average 0.57 eV higher in r²SCAN than in the RPA with G₀W₀'s edge, and 0.40 higher in HSE06 (19 and 14% of G₀W₀'s gap). DD-PBE0's and HISS's differed from the RPA's by 2 and 5% of it (root mean squares), though their gaps are 17% wider. Those tests were made before the hydroxyl was searched at −1. With about twice the starts its energy stayed within 0.05 eV at 17 of 24 sites, fell at six, by up to 0.3 eV (about 25% of r²SCAN's gap), and rose at one, by 0.4. A site then also starts from the whole cell's other minima, which lowered about one in eight, by a median of 0.3 eV and up to 1.2. Others may be missed by as much. In cells eight times as large, 20 forms with two electrons trapped beside one H were relaxed again too. Five of the nine whose filled level lay over r²SCAN's conduction edge or within 0.3 eV of it gave them to the band, but none of 11 deeper ones. With their electrons kept, their levels moved by 0.05 eV (root mean square; 3% of r²SCAN's gap). With the hydroxyl, 13 r²SCAN levels differed in VASP by 0.02 eV (2% of the gap), and 11 lay on average 0.57 eV over the RPA's, HSE06's 0.36 over, DD-PBE0's 0.04 under and HISS's 0.06 over (19, 12, 1 and 2% of G₀W₀'s gap). The correction for images puts its whole charge at the H, which by a model of two point charges lowers its level by about 0.02 eV.", "lab_check": "We found no measured thermodynamic level or formation energy of this defect in an amorphous film, so those and their trends with composition are unchecked. r²SCAN and HSE06 make H a shallow donor in crystalline ZnO, In₂O₃ and β-Ga₂O₃, as H or muonium is observed to be, while DD-PBE0 and HISS put its (+1/−1) level 0.3 eV under β-Ga₂O₃'s conduction edge. In dense amorphous InGaZnO₄ each method makes the lowest H⁺ stabler than the lowest H⁻ up to the conduction edge, in all eight cells, and in HSE06 no neutral atom was stable at any of 58 sites, as measured carriers and muons imply. A hydroxyl beside two trapped electrons, which was searched after that check, is stabler than the cell's lowest H⁺ at the edge in one of them in DD-PBE0 and HISS, and in none in r²SCAN or HSE06. With no bar set, H⁻'s filled level there (at the 50 or so sites where it stood out from the valence band) was on average 27% shallower in HSE06 than a measured state that grows with H but may be OH's, and 3 to 6% deeper in HISS and DD-PBE0. Five of hydrogen's harmonic wavenumbers in crystalline ZnO and In₂O₃ were 5.3% from measured ones in r²SCAN (root mean square, with the stretches' anharmonicity taken out), which just misses our bar of 5%. HSE06's gap of amorphous InGaZnO₄ is 21% under measured ones, and DD-PBE0's and HISS's are 8 to 9% over.", "cell": {"atoms": "In24 Ga24 Zn24 O96", "side_Å": 12.76, "film's_density_g/cm³": 5.88}, "site": "cell 4, site 108, an O that was chosen at random, apart from its cell's others", "cell's_gap_eV": {"r²SCAN": 1.55, "HSE06": 2.65, "DD-PBE0": 3.59, "HISS": 3.59, "HSE06, relaxed": 2.69}, "calculated_static_permittivity_in_the_correction": 12.8, "charges": [{"charge": "+1", "starting_structures": "57, of which 17 went to another place or bonding", "hydrogen_is": "a hydroxyl", "hydrogen": [{"nearest_O_Å": 0.989, "next_O_Å": 1.73, "between_those_O_Å": 2.69, "nearest_O's_metals": "Ga at 1.87 Å (4 O), Zn at 2.00 Å (4 O)", "Bader_charge_e": 0.61}], "from_the_chosen_site_Å": 1.21, "film's_change": {"furthest_move": "Zn by 1.18 Å", "move_over_0.5_Å": "3 Zn", "bonds_broken": "3 Zn–O", "bonds_made": "3 Zn–O"}, "atoms_within_3.5_Å_xyz": "H 0.00 0.00 0.00; O 0.55 -0.69 0.45; O -1.31 0.81 -0.79; Ga 0.27 -0.38 2.27; Zn -0.02 0.92 -2.24; Zn 0.34 -2.49 -0.38; Ga -2.41 -0.68 -0.54; O 1.89 1.19 -1.73; O -1.04 0.84 2.62; O -1.67 -2.48 -0.78; O -0.23 -0.97 -2.93; Zn -1.91 2.60 -0.33; O 1.33 2.70 1.45; O -3.11 -0.78 1.10; O -0.48 -2.00 2.80", "H's_wavenumbers_cm⁻¹": [3235, 1175, 838], "formation_energy_eV": {"r²SCAN": -0.55, "HSE06": -0.36, "DD-PBE0": 0.05, "HISS": 0.14, "HSE06, relaxed": -0.33}, "of_which_the_images'_correction_in_r²SCAN_eV": 0.09, "to_add_for_a_free_energy_eV": {"for its H, against 0.05 bar of H₂": {"100 °C": 0.44}}}, {"charge": "0", "searched_without": "any start from the hydroxyl beside trapped electrons, which with one electron may be a form too, and the lowest", "starting_structures": "2, of which 1 gave electrons to the conduction band", "hydrogen_is": "H on metal", "hydrogen": [{"nearest_O_Å": 2.346, "its_metals": "Zn at 1.81 Å (4 O), Zn at 2.13 Å (4 O)", "Bader_charge_e": -0.11}], "from_the_chosen_site_Å": 2.88, "film's_change": {"furthest_move": "O by 0.64 Å", "move_over_0.5_Å": "1 O", "bonds_broken": "1 Zn–O", "bonds_made": "2 Zn–O"}, "formation_energy_eV": {"r²SCAN": 2.2, "HSE06": 2.47, "DD-PBE0": 2.48, "HISS": 2.56}}, {"charge": "−1", "searched_as": "H⁻ on metal", "starting_structures": "45, of which 7 went to another place or bonding and 11 gave electrons to the conduction band", "hydrogen_is": "H on metal", "hydrogen": [{"nearest_O_Å": 2.478, "its_metals": "Zn at 1.61 Å (3 O), Zn at 1.92 Å (4 O)", "Bader_charge_e": -0.45}], "from_the_chosen_site_Å": 3.08, "film's_change": {"furthest_move": "O by 0.77 Å", "move_over_0.5_Å": "1 O", "bonds_broken": "1 Zn–O", "bonds_made": "1 Zn–O"}, "atoms_within_3.5_Å_xyz": "H 0.00 0.00 0.00; Zn 0.28 0.98 -1.24; Zn 1.07 0.20 1.58; O -0.52 -2.29 -0.80; In 1.53 -1.69 -1.03; O -0.16 1.75 1.79; O 2.49 -0.15 0.22; O 0.10 -1.40 2.17; O -2.65 -0.32 0.46; Zn -1.99 1.43 1.17; O -1.55 1.20 -1.91; O 1.28 -0.16 -2.50; In -1.54 -2.15 1.01; O 1.10 2.74 -0.64; Ga -2.85 -0.10 -1.35; Zn 2.89 1.69 -0.55", "H's_wavenumbers_cm⁻¹": [1645, 933, 729], "highest_filled_Kohn–Sham_level_with_over_8%_on_H,_where_near_or_over_the_valence_edge_eV": {"r²SCAN": -0.78, "HSE06": -1.68, "DD-PBE0": -2.58, "HISS": -2.47, "HSE06, relaxed": -1.73}, "formation_energy_eV": {"r²SCAN": 1.53, "HSE06": 1.4, "DD-PBE0": 1.0, "HISS": 1.03, "HSE06, relaxed": 1.37}, "of_which_the_images'_correction_in_r²SCAN_eV": 0.11, "to_add_for_a_free_energy_eV": {"for its H, against 0.05 bar of H₂": {"100 °C": 0.32, "250 °C": 0.44}}}, {"charge": "−1", "searched_as": "a hydroxyl beside two trapped electrons", "starting_structures": "91, of which 53 gave electrons to the conduction band and 9 went to another place or bonding", "hydrogen_is": "a hydroxyl", "hydrogen": [{"nearest_O_Å": 0.993, "next_O_Å": 1.67, "between_those_O_Å": 2.62, "nearest_O's_metals": "Ga at 1.86 Å (4 O), Zn at 1.95 Å (2 O)", "Bader_charge_e": 0.62}], "trapped_electrons": {"of_the_highest_filled_level": "Zn with 2 O has 22% (and gains 0.54 e), Ga with 3 O has 20% (and gains 0.63 e)", "closest_of_those_metals": "Zn–Ga at 2.34 Å, against 3.46 in the perfect film"}, "from_the_chosen_site_Å": 0.77, "film's_change": {"furthest_move": "O by 1.60 Å", "move_over_0.5_Å": "5 O, 3 Zn and 1 In", "bonds_broken": "2 In–O, 1 Ga–O and 4 Zn–O", "bonds_made": "2 In–O and 3 Zn–O"}, "atoms_within_3.5_Å_xyz": "H 0.00 0.00 0.00; O -0.82 -0.52 -0.22; O 1.18 0.72 0.93; Ga -2.36 0.51 -0.37; Zn 2.18 -0.99 0.61; Ga 0.17 0.68 2.43; O -1.57 2.07 -0.87; Zn -1.18 -2.39 -0.64; Zn -0.08 1.93 -2.04; O 2.55 -0.90 -1.29; O -0.65 -0.99 2.78; O -0.46 0.20 -3.06; O 1.83 2.13 -1.48; O 0.49 -2.94 -1.34; O -3.28 0.21 1.15", "H's_wavenumbers_cm⁻¹": [3107, 1114, 803], "trapped_electrons'_Kohn–Sham_level_eV": {"r²SCAN": -0.18, "HSE06": -0.78, "DD-PBE0": -1.63, "HISS": -1.34, "HSE06, relaxed": -0.87}, "formation_energy_eV": {"r²SCAN": 1.74, "HSE06": 1.6, "DD-PBE0": 1.22, "HISS": 1.35, "HSE06, relaxed": 1.57}, "of_which_the_images'_correction_in_r²SCAN_eV": 0.11, "relaxed_at_+1,_in_r²SCAN_at_the_lower_cutoff": {"over_the_form_given_at_+1_eV": 1.31, "film's_furthest_atom_from_its_first_place_Å": 1.52}}], "level_(+1/−1)_from_the_conduction_edge_eV": {"r²SCAN": 1.04, "HSE06": 0.88, "DD-PBE0": 0.47, "HISS": 0.45, "HSE06, relaxed": 0.85}, "that_level_with_each_form_at_−1_eV": {"searched as H⁻ on metal": {"r²SCAN": 1.04, "HSE06": 0.88, "DD-PBE0": 0.47, "HISS": 0.45, "HSE06, relaxed": 0.85}, "searched as a hydroxyl beside two trapped electrons": {"r²SCAN": 1.14, "HSE06": 0.98, "DD-PBE0": 0.58, "HISS": 0.61, "HSE06, relaxed": 0.95}}, "stable_charge_at_the_conduction_edge,_before_any_hop": {"r²SCAN": "+1", "HSE06": "+1", "DD-PBE0": "+1", "HISS": "+1", "HSE06, relaxed": "+1"}, "those_methods_agree_on_it": true, "notes": ["At charge 0, in relaxed HSE06, the electrons lie in the conduction band, so there is no value.", "At charge 0, the program warns of gap_may_close in relaxed HSE06.", "At charge 0, relaxing in HSE06 led to another structure, with a move of 2.0 Å, so that has no value.", "In the first form at −1, the film doesn't go back once the defect is undone, but in r²SCAN stays 0.06 eV over where it began.", "In the second form at −1, in r²SCAN, the highest filled level lies over the conduction edge or within 0.3 eV of it, so in a larger cell the band may take its electrons.", "In the second form at −1, the film doesn't go back once the defect is undone, but in r²SCAN stays 0.56 eV over where it began."], "note_on_the_runs": "A run of rough relaxations has up to four, with the time of all and the steps of the longest.", "run_times": ["rough r²SCAN relaxations of a search, in our DFT code, 33 runs (168 to 169 atoms): 49 to 576 s each on 8 vCPUs (AMD EPYC, Intel Xeon).", "relaxations with a learned potential, and not DFT, 2 runs (169 atoms): 8 to 10 s each on one shared H100.", "r²SCAN relaxation and single point, in our DFT code, 7 runs (168 to 169 atoms): 205 to 1,095 s each on 8 vCPUs (AMD EPYC, Intel Xeon).", "single points in HSE06, DD-PBE0, HISS, with the search for lower states, in our DFT code, 4 runs (168 to 169 atoms): 38 to 100 s each on one H200.", "HSE06 relaxation and single point, in our DFT code, 4 runs (168 to 169 atoms): 19 to 53 s each on one H200.", "r²SCAN force constants by finite differences, in our DFT code, 3 runs (169 atoms): 218 to 370 s each on 8 vCPUs (AMD EPYC).", "the molecule H₂ in each method, in our DFT code (2 atoms): 149 s on 8 vCPUs (AMD EPYC).", "rough r²SCAN relaxations of a search, in our DFT code, 26 runs (168 to 169 atoms): 178 to 2,388 s each on 4 vCPUs (AMD EPYC, Intel Xeon).", "single points in HSE06, DD-PBE0, HISS, with the search for lower states, in our DFT code (169 atoms): 50 s on one H100.", "HSE06 relaxation and single point, in our DFT code (169 atoms): 25 s on one H100.", "single points in r²SCAN, HSE06, DD-PBE0, HISS, with the search for lower states, in our DFT code (168 atoms): 173 s on one H200.", "single points in HSE06, with the search for lower states, in our DFT code (168 atoms): 38 s on one H200."]}